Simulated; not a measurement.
{"formula": "Zr5NiSn3", "space_group": "P6_3/mcm", "property": "electric field gradients and quadrupole couplings", "method": {"name": "r²SCAN", "program": "dft", "known_error": "In our tests on 74 crystals, 83 quadrupole couplings of various elements lay typically 10% from the measured ones, and within 25% four times in five, though small ones can be far off."}, "notes": ["Spin–orbit coupling is left out, which can move the gradients at and beside Sn. In our tests it moved some heavy elements' by next to nothing, and Bi's in Bi₂Se₃ by over half."], "caution": "Some of these results are doubtful; see the notes after them.", "structure": {"cell": {"a": 8.64, "c": 5.854}, "sites": [["Zr", "4d", "1/3", "2/3", 0], ["Zr", "6g", 0.2519, 0, 0.25], ["Ni", "2b", 0, 0, 0], ["Sn", "6g", 0.608, 0, 0.25]], "relaxed_in": "r²SCAN", "starting_structure": "a calculated one from the Open Quantum Materials Database"}, "values": {"sites": null}, "ground_state": {"method": "r²SCAN", "program": "dft", "energy_above_hull_meV_per_atom": 27, "magnetic_order": "none"}, "notes_on_the_results": {"notes": ["The gradients are for atoms at rest. Vzz is the tensor's principal value of largest size, in 10²¹ V/m², and η its asymmetry. C_Q is the size of eQVzz/h, for ⁶¹Ni, which has spin 3/2 and Q = +162 mb (Stone, IAEA, INDC(NDS)-0833, 2021). A site's number counts its element's sites in the structure's order. None is given as a value, since a gradient at Ni didn't settle.", "The gradient at Ni didn't settle, since its Vzz of about +1.30 changes by 0.45 on a coarser mesh of k-points.", "Vzz at other sites: Zr1 −1.12, Zr2 −1.11, Sn +9.99 (with η = 0.85, so of unsure sign).", "At another element's site that isn't called unsure, a coarser mesh of k-points may change the gradient by up to a quarter, or by 0.04 × 10²¹ V/m² where it is small."]}, "run_times": {"this_property": ["r²SCAN single point with electric field gradients, 2 runs (18 atoms): 34 s (324 k-points) and 40 s (704 k-points) on 16 vCPUs (Intel Xeon)."]}}